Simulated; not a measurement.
{"formula": "ZnZrNb2O8", "space_group": "P2", "property": "second-order optical susceptibility", "method": {"name": "r²SCAN perturbation theory to third order, for the electrons at low frequency with the ions held", "program": "The DFT code, with our own scripts for the figures over directions", "known_error": "In our tests on 17 crystals with gaps over 1.5 eV in r²SCAN, a main entry was typically 15% from the one measured with infrared light and at worst 3 times it, in NaNO₂, and small entries were far rougher."}, "notes": ["The response has local fields but no excitons, and keeps r²SCAN's own gap, which is about 3.8 eV on its k-mesh, though a mesh can miss the band edges.", "d is half of χ⁽²⁾, in Voigt's notation with x along a, y along b and z normal to both. Symmetry, and Kleinman's at low frequency, gives the entries that aren't listed, and all change sign in the inverted crystal.", "A powder's d is Kurtz and Perry's root mean square over orientations, which ignores phase matching. The largest d is a size, without its sign.", "r²SCAN can make the gap of an oxide of Zn far too narrow and the electrons' response too large, as in our tests it made ZnO's d₃₃ three times what Zu et al. (arXiv:2304.14532) measured.", "The remaining notes are on the crystal's structure and ground state.", "In a wide-gap oxide of Ti, V, Nb, Ta, Mo or W, the gap in r²SCAN is typically 0 to 15% below the measured edge of absorption, by our tests."], "structure": {"cell": {"a": 4.822, "b": 5.733, "c": 5.06, "beta": 91.12}, "sites": [["Zn", "1a", 0, 0, 0], ["Zr", "1b", 0, 0.3766, 0.5], ["Nb", "1c", 0.5, 0.5244, 0], ["Nb", "1d", 0.5, 0.8899, 0.5], ["O", "2e", 0.233, 0.0843, 0.3406], ["O", "2e", 0.2424, 0.3191, 0.838], ["O", "2e", 0.2771, 0.5901, 0.3168], ["O", "2e", 0.285, 0.8039, 0.8114]], "relaxed_in": "r²SCAN", "starting_structure": "a calculated one from the Materials Project"}, "values": {"powder_d_pm_per_V": 1.17, "largest_d_with_pump_and_harmonic_polarised_alike_pm_per_V": 1.98, "light_polarised_for_that_d": "along b", "d_pm_per_V": {"d22": -1.98, "d16": 1.54, "d23": 0.26, "d14": -0.17}, "refractive_indices_for_light_polarised": {"along b": 2.186, "at θ = 54° from z and φ = 180° from x": 2.273, "at θ = 36° from z and φ = 0° from x": 2.332}, "miller_ratio_pm_per_V": 0.017}, "ground_state": {"method": "r²SCAN", "program": "dft", "energy_above_hull_meV_per_atom": 17, "magnetic_order": "none"}, "notes_on_the_results": {"notes": ["Miller's ratio is the powder's d over the cube of the mean linear susceptibility. The run bounds its own numerical error at 0.02 pm/V in an entry of d."]}, "run_times": {"this_property": ["r²SCAN DFPT Raman tensors and χ⁽²⁾ with their ground state (12 atoms, 36 k-points, 4×4×4 k-mesh for the density and further k-points of its own for the field's response): 35 s on 16 vCPUs (AMD EPYC)."]}}